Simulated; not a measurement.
{"formula": "MgGeN2", "space_group": "Pna2_1", "property": "Seebeck coefficient against doping and temperature", "of": {"carriers": "electrons"}, "method": {"name": "Boltzmann equation at a constant relaxation time, on r²SCAN's bands with spin–orbit coupling", "program": "The DFT code and BoltzTraP2 26.3.1", "known_error": "In our only tests with gaps over 1 eV in r²SCAN, on three oxides and TiCoSb, whose gaps reach 2.2 eV, it fell short of all 14 measured coefficients, typically by a third."}, "notes": ["BoltzTraP2 interpolated the bands from 123 k-points that symmetry leaves distinct, and misses further points near the edges by about 2 meV.", "Each mass is that of one parabolic band with as many electrons and the same conductivity or Seebeck coefficient.", "The values without an axis are for grains of all orientations side by side.", "While one sign of carrier conducts, the coefficient depends on how the relaxation time changes with energy, and not on its length. The second set of values has scattering in proportion to the density of states, which in doped crystals missed measurements by more, nearly always falling short, and sometimes had the wrong sign.", "The highest power factor is sought among the dopings of 10¹⁷ to 10²¹ per cm³ that give the coefficient the carriers' own sign, and leave the Fermi level within 0.5 eV of the gap.", "Doping only moves the Fermi level in the static crystal's bands, which is crude at 10²¹ per cm³. Phonon drag and polarons are left out, and whether the crystal can be so doped or so heated isn't calculated.", "The remaining notes are on the crystal's structure and ground state.", "The gap in r²SCAN is typically 20 to 30% too narrow, by our tests."], "caution": "Some of these results are doubtful; see the notes after them.", "structure": {"cell": {"a": 5.498, "b": 6.606, "c": 5.171}, "sites": [["Mg", "4a", 0.0849, 0.1234, 0], ["Ge", "4a", 0.0736, 0.6258, 0.0078], ["N", "4a", 0.0598, 0.6066, 0.3673], ["N", "4a", 0.1006, 0.1439, 0.406]], "relaxed_in": "r²SCAN", "starting_structure": "a calculated one from the Materials Project"}, "values": {"net_doping_per_cm3": [1e+18, 1e+19, 1e+20, 1e+21], "seebeck_coefficient_microvolt_per_K": {"300 K": [-322, -142, -38, null], "600 K": [-412, -221, -75, null], "900 K": [-466, -272, -107, null]}, "seebeck_coefficient_with_scattering_by_density_of_states_microvolt_per_K": {"300 K": [-272, -104, -20, null], "600 K": [-361, -174, -42, null], "900 K": [-413, -220, -65, null]}, "seebeck_coefficient_by_axis_microvolt_per_K": {"a": {"300 K": [-322, -142, -38, null], "600 K": [-412, -221, -75, null], "900 K": [-466, -272, -107, null]}, "b": {"300 K": [-322, -142, -38, null], "600 K": [-412, -221, -75, null], "900 K": [-466, -272, -108, null]}, "c": {"300 K": [-322, -142, -38, null], "600 K": [-412, -221, -75, null], "900 K": [-466, -272, -107, null]}}, "conductivity_over_relaxation_time_1e18_per_ohm_m_s": {"300 K": [0.1, 1.0, 9.1, null], "600 K": [0.1, 0.99, 8.9, null], "900 K": [0.096, 0.95, 8.7, null]}, "conductivity_over_relaxation_time_by_axis_1e18_per_ohm_m_s": {"a": {"300 K": [0.11, 1.1, 9.3, null], "600 K": [0.1, 1.0, 9.1, null], "900 K": [0.098, 0.97, 8.9, null]}, "b": {"300 K": [0.1, 0.99, 8.7, null], "600 K": [0.096, 0.95, 8.6, null], "900 K": [0.092, 0.91, 8.4, null]}, "c": {"300 K": [0.11, 1.1, 9.2, null], "600 K": [0.1, 1.0, 9.1, null], "900 K": [0.098, 0.97, 8.9, null]}}, "fermi_level_above_the_conduction_band_bottom_eV": {"300 K": [-0.03, 0.05, 0.28, null], "600 K": [-0.12, 0.02, 0.27, null], "900 K": [-0.23, -0.04, 0.25, null]}, "conductivity_mass_in_electron_masses": {"300 K": [0.27, 0.27, 0.31, null], "600 K": [0.28, 0.28, 0.32, null], "900 K": [0.29, 0.3, 0.32, null]}, "seebeck_mass_in_electron_masses": {"300 K": [0.26, 0.26, 0.28, null], "600 K": [0.27, 0.27, 0.28, null], "900 K": [0.27, 0.27, 0.28, null]}, "highest_power_factor_over_relaxation_time_1e10_W_per_m_K2_s": {"300 K": 2.1, "600 K": 5.8, "900 K": 10}, "doping_at_that_power_factor_per_cm3": {"300 K": 1e+19, "600 K": 3e+19, "900 K": 6e+19}, "seebeck_coefficient_at_that_power_factor_microvolt_per_K": {"300 K": -130, "600 K": -135, "900 K": -135}, "gap_of_these_bands_eV": 3.35}, "ground_state": {"method": "r²SCAN", "program": "dft", "energy_above_hull_meV_per_atom": 0, "magnetic_order": "none"}, "notes_on_the_results": {"notes": ["The bands have a gap of 3.35 eV, against a gap of 3.35 eV without spin–orbit coupling.", "Within 0.3 eV of their bottom, the conduction bands have minima at Γ (one valley).", "A null Seebeck coefficient at one doping is where the Fermi level would lie over 0.5 eV beyond the gap, which wasn't calculated.", "The remaining notes are on the crystal's structure and ground state.", "An estimate puts this formula's other structure higher. It rests on a stored DFT result in the DFT code's r²SCAN+rVV10, shifted by a fit to the scale of the DFT code's r²SCAN. Only the shift depends on a structure that a learned potential relaxed."]}, "run_times": {"this_property": ["r²SCAN+SOC single point with band energies, 3 runs (16 atoms, 54 k-points): from 30 s (bands at 45 k-points) to 1.7 min (bands at 62 k-points) on 16 vCPUs, summing to 3.1 min.", "BoltzTraP2, band interpolation and Boltzmann transport (16 atoms, 18 bands, 123 irreducible k-points): 7 s on 4 vCPUs (Intel Xeon).", "BoltzTraP2, band interpolation and search for valleys (16 atoms, 18 bands, 123 irreducible k-points): 2 s on 4 vCPUs (Intel Xeon).", "Together these used 51 vCPU-minutes."]}}